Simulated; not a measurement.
{"material": "amorphous Si₃₇Ge₂₉Te₃₄", "family": "selector and phase-change alloys", "design": {"base": "Ge", "second": "Te", "second_percent": 34, "third": "Si", "third_percent": 37, "fourth": null, "fourth_percent": 0}, "nominal_atomic_percent": {"Ge": 29.0, "Si": 37.0, "Te": 34.0}, "method": "One cell of this glass, which learned potentials quenched from the melt and DFT then relaxed. One cell's values scatter about the glass's. The melts were cooled under a load, which was chosen to bring six trial glasses near their measured densities. So fast a quench leaves more disorder than a real glass has, and the composition may really crystallise or unmix. VASP then calculated the cells in r²SCAN+rVV10 at one k-point, without spin. A cell counts as relaxed if no force is over 0.15 eV/Å. A learned potential proposes how the ions follow a strain or a field, and directions in which it slides are pinned. That can leave one cell's modulus a fifth too high. The moduli are Voigt's averages, an upper bound. Neighbours are counted within 0.4 Å of the sum of their covalent radii but not across four-membered rings, and their means are over the atoms. The mean bond length averages each kind of bond's median. The formation energy is from the elements' crystals and molecules, whose runs had their own cutoff and k-meshes, with no correction. The electrons' responses are plain r²SCAN's. The spectrum is of independent electrons on a finer mesh, with the empty bands raised by HSE06's shift. Tauc's line is fitted where α is 100,000 to 400,000 per cm. The index is at 1550 nm, from that spectrum alone. The index leaves out the defects' absorption, below the Tauc gap or under 0.25 eV in r²SCAN. A nearly gapless cell's index can be a fifth from the others'.", "check_against_measurements": {"summary": "Against measurements on chalcogenide films and glasses, this method's mean error, and its root-mean-square error in a change, were: density 3% low and 4% (32 cases, and 1 with no value); Young's modulus 14% low and 20% (32 cases); index 7% high and 11% (18 cases); dielectric constant κ 4% high and 24% (8 cases, and 2 with no value); Tauc gap 22% low and 29% (27 cases). Over amorphous materials of all sorts, they were 1% high and 2% for 50 bond lengths, and 1% high and 13% for 53 coordination numbers. Between like materials the Tauc gap did no better than predicting no change. There were too few cases to judge dielectric constant κ. No formation energy or thermal conductivity was compared.", "properties": {"density": {"bar": "met", "least_change_taken_as_resolved": "10%"}, "Young's modulus": {"bar": "missed, with an error in a change of 20%, against a bar of 13% and 44% for predicting no change", "least_change_taken_as_resolved": "22%"}, "refractive index": {"bar": "missed, with an error in a change of 11%, against a bar of 3.5% and 22% for predicting no change", "least_change_taken_as_resolved": "13%"}, "mean bond length": {"bar": "missed, with an error in a change of 2.7% among films, against a bar of 2% and 22% for predicting no change", "least_change_taken_as_resolved": "4%"}, "mean coordination number": {"bar": "missed, with an error in a change of 13% (15% among films), against a bar of 10% and 69% for predicting no change", "least_change_taken_as_resolved": "17%"}}, "failed": {"Tauc gap, between like materials": "an error in a change of 29%, against a bar of 9% and 24% for predicting no change"}}, "atoms_in_the_cell": {"Ge": 29, "Si": 37, "Te": 34}, "density_g_per_cm3": 4.553, "youngs_modulus_gpa": 47.51, "mean_coordination": 3.32, "mean_bond_length_angstrom": 2.517, "formation_energy_ev_per_atom": 0.116, "bulk_modulus_gpa": 31.471, "shear_modulus_gpa": 19.028, "failures": [], "structure_from_the_learned_potential": {"cubic_cell_side_angstrom": 14.012, "positions_angstrom": {"Ge": [[3.178, 13.58, 7.779], [13.731, 10.164, 11.929], [2.686, 5.814, 7.251], [13.438, 6.405, 5.193], [4.58, 13.41, 13.9], [8.58, 0.835, 12.759], [0.559, 4.603, 6.534], [11.308, 9.904, 3.642], [12.475, 5.749, 1.334], [6.104, 2.227, 2.209], [11.353, 13.592, 10.034], [3.968, 12.247, 9.837], [10.975, 0.789, 6.428], [12.422, 2.324, 4.101], [0.098, 12.374, 1.5], [3.225, 9.785, 9.852], [9.456, 11.131, 0.912], [4.88, 11.175, 1.372], [7.892, 13.233, 4.383], [2.84, 5.708, 0.524], [0.004, 8.371, 8.671], [12.797, 5.482, 9.729], [1.293, 11.471, 13.38], [1.902, 8.01, 0.357], [11.4, 1.109, 1.158], [10.799, 3.036, 7.624], [9.671, 11.767, 3.353], [10.037, 11.943, 11.372], [6.131, 3.716, 6.002]], "Si": [[7.855, 10.991, 11.131], [13.585, 3.927, 0.167], [9.849, 7.969, 3.999], [11.323, 10.047, 12.046], [11.017, 6.446, 5.36], [11.235, 9.514, 0.329], [9.733, 3.37, 9.748], [7.791, 4.629, 9.304], [7.595, 5.705, 11.397], [8.226, 9.003, 9.881], [9.815, 6.411, 12.222], [6.363, 12.712, 10.494], [10.848, 7.974, 7.144], [5.115, 0.114, 6.456], [8.636, 1.086, 5.817], [6.489, 4.171, 12.814], [2.016, 1.706, 7.773], [2.57, 9.751, 3.566], [0.805, 8.725, 2.355], [9.966, 12.995, 13.493], [13.012, 3.761, 8.133], [6.946, 1.075, 7.532], [6.294, 0.166, 12.346], [0.148, 6.555, 2.919], [7.936, 13.916, 9.215], [12.994, 10.125, 1.841], [10.638, 7.177, 0.385], [9.691, 4.765, 6.314], [9.455, 1.154, 10.53], [11.832, 7.587, 9.183], [11.084, 4.7, 11.226], [0.18, 8.515, 6.282], [8.621, 8.338, 7.599], [6.2, 3.136, 8.334], [2.031, 9.963, 5.85], [8.006, 6.05, 7.416], [10.319, 8.266, 10.857]], "Te": [[1.128, 2.269, 5.429], [12.479, 13.383, 13.317], [11.008, 4.251, 2.856], [2.74, 12.15, 2.805], [1.653, 4.169, 12.796], [0.645, 10.757, 9.508], [3.598, 3.6, 8.621], [2.574, 13.396, 11.904], [8.334, 3.367, 4.558], [12.005, 2.797, 12.561], [5.953, 11.949, 5.571], [3.814, 1.656, 0.958], [11.705, 13.484, 3.338], [3.941, 9.281, 7.292], [1.309, 12.382, 6.336], [1.502, 6.452, 9.654], [9.774, 12.692, 7.903], [0.171, 1.912, 9.454], [8.298, 3.05, 0.174], [2.152, 5.016, 2.93], [7.107, 13.754, 1.975], [7.997, 9.224, 5.28], [13.971, 1.97, 1.817], [5.967, 6.258, 5.838], [13.995, 7.639, 12.618], [5.432, 5.685, 0.566], [6.19, 7.711, 10.747], [12.117, 10.082, 6.205], [4.623, 8.529, 3.009], [3.427, 9.847, 13.321], [7.467, 10.005, 13.497], [5.377, 2.365, 11.387], [4.604, 1.974, 4.738], [8.652, 7.058, 1.983]]}}, "structure_relaxed_by_dft": {"cubic_cell_side_angstrom": 13.976, "positions_angstrom": {"Ge": [[3.15, 13.482, 7.805], [13.685, 10.147, 11.874], [2.705, 5.747, 6.904], [13.411, 6.37, 5.148], [4.492, 13.399, 13.841], [8.491, 0.759, 12.731], [0.47, 4.564, 6.547], [11.321, 9.851, 3.619], [12.467, 5.697, 1.313], [6.12, 2.313, 2.165], [11.391, 13.542, 10.073], [3.892, 12.167, 9.876], [10.714, 0.972, 6.525], [12.163, 1.806, 4.608], [0.108, 12.385, 1.507], [3.149, 9.639, 9.79], [9.389, 11.064, 0.926], [4.896, 11.146, 1.366], [7.878, 13.225, 4.335], [2.851, 5.743, 0.501], [0.042, 8.277, 8.624], [12.898, 5.421, 10.127], [1.283, 11.49, 13.311], [1.924, 8.046, 0.296], [11.47, 1.381, 1.241], [10.757, 3.114, 7.751], [9.694, 11.752, 3.376], [9.991, 11.873, 11.318], [6.06, 3.748, 5.968]], "Si": [[7.802, 10.95, 11.081], [13.626, 3.925, 0.067], [9.874, 7.93, 4.018], [11.288, 9.989, 12.012], [11.023, 6.422, 5.395], [11.193, 9.463, 0.335], [9.54, 3.269, 9.791], [7.702, 4.642, 9.294], [7.526, 5.722, 11.387], [8.204, 8.956, 9.87], [9.728, 6.374, 12.211], [6.297, 12.648, 10.39], [10.9, 7.908, 7.216], [5.062, 0.111, 6.467], [8.467, 1.174, 5.738], [6.46, 4.144, 12.77], [1.945, 1.631, 7.781], [2.603, 9.756, 3.531], [0.844, 8.713, 2.32], [9.878, 12.896, 13.447], [12.957, 3.886, 8.309], [6.879, 1.075, 7.539], [6.207, 0.14, 12.248], [0.173, 6.548, 2.879], [7.942, 13.792, 9.142], [12.988, 10.085, 1.802], [10.596, 7.127, 0.41], [9.663, 4.756, 6.313], [9.394, 1.06, 10.519], [11.869, 7.392, 9.245], [10.89, 4.623, 11.169], [0.178, 8.487, 6.237], [8.656, 8.299, 7.617], [6.155, 3.142, 8.309], [2.022, 9.946, 5.799], [7.969, 6.038, 7.403], [10.304, 8.196, 10.828]], "Te": [[0.939, 2.133, 5.441], [12.345, 13.358, 13.33], [11.202, 4.067, 2.906], [2.787, 12.178, 2.78], [1.694, 4.338, 12.6], [0.599, 10.719, 9.453], [3.531, 3.603, 8.518], [2.494, 13.486, 11.885], [8.299, 3.432, 4.493], [11.944, 2.785, 12.535], [5.969, 11.936, 5.556], [3.876, 1.801, 0.848], [11.848, 13.389, 3.317], [4.019, 9.44, 7.192], [1.24, 12.361, 6.272], [1.954, 6.667, 9.379], [9.893, 12.675, 7.816], [0.148, 1.913, 9.491], [8.263, 2.993, 0.173], [2.21, 5.041, 2.921], [7.04, 13.757, 1.977], [8.08, 9.252, 5.321], [0.136, 1.948, 1.583], [5.915, 6.31, 5.857], [0.115, 7.607, 12.427], [5.437, 5.695, 0.561], [6.108, 7.721, 10.722], [12.08, 10.046, 6.203], [4.738, 8.62, 3.053], [3.452, 9.873, 13.228], [7.466, 9.848, 13.419], [5.312, 2.368, 11.327], [4.505, 1.993, 4.76], [8.624, 7.021, 2.052]]}}, "run_times": ["melt and quench on a learned NEP in LAMMPS, and an anneal on PET-MAD-S 1.6, 6 runs (100 atoms): 1,169 to 1,263 s each on 4 vCPUs (AMD EPYC).", "r²SCAN+rVV10 relaxation in VASP, 6 runs (100 atoms): 442 to 1,996 s each on 16 vCPUs (AMD EPYC, Intel Xeon).", "r²SCAN response to a field in VASP, 4 runs (100 atoms): 1,467 to 3,637 s each on 16 vCPUs (AMD EPYC, Intel Xeon).", "r²SCAN+rVV10 force constants in VASP, 4 runs (100 atoms): 405 to 620 s each on 16 vCPUs (AMD EPYC, Intel Xeon).", "r²SCAN+rVV10 elastic constants in VASP, 6 runs (100 atoms): 855 to 1,160 s each on 16 vCPUs (AMD EPYC, Intel Xeon).", "HSE06 levels in VASP, 4 runs (100 atoms): 125 to 208 s each on 16 vCPUs (AMD EPYC, Intel Xeon).", "r²SCAN optical spectrum in VASP, 4 runs (100 atoms): 468 to 881 s each on 16 vCPUs (AMD EPYC, Intel Xeon)."]}